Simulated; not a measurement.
{"formula": "RbPaOBr4", "space_group": "C2/m", "property": "band gap", "method": {"name": "HSE06, without phonons or spin–orbit coupling, but for the values that name the coupling", "program": "dft", "known_error": "In our three tests on gaps that end in an empty f level, HSE06 without spin–orbit coupling lay 0 to 1.1 eV above the measured optical gap."}, "notes": ["HSE06's band edges were sought on its k-mesh, at points where the ground state's bands lie at or near their edges, and where its own levels pointed to a narrower gap. So a place that symmetry doesn't fix is usually taken from those bands, and is only rough.", "The change that spin–orbit coupling makes to the gap is from HSE06 made self-consistent with it.", "Coordinates of k are in the reciprocal axes of the conventional cell.", "The remaining notes are on the crystal's structure and ground state.", "Few compounds of Pa have been made, so a missing competing phase is likelier than usual."], "values": {"band_gap_eV": 3.76, "gap_type": "indirect", "valence_top_at": "Γ", "conduction_bottom_at": "zone-boundary point k = (0.5, 0.5, 0)", "least_direct_gap_eV": 3.88, "least_direct_gap_at": "near k = (0.7, 0.32, 0.1)", "band_gap_with_spin_orbit_eV": 3.49, "least_direct_gap_with_spin_orbit_eV": 3.67}, "structure": {"cell": {"a": 13.424, "b": 4.164, "c": 8.195, "beta": 108.15}, "sites": [["Rb", "2a", 0, 0, 0], ["Pa", "2d", 0, 0.5, 0.5], ["O", "2c", 0, 0, 0.5], ["Br", "4i", 0.3496, 0, 0.1801], ["Br", "4i", 0.3533, 0, 0.672]], "relaxed_in": "r²SCAN+rVV10", "starting_structure": "a guess, made by putting other elements into another crystal's structure, and relaxing or resizing it with learned potentials"}, "ground_state": {"method": "r²SCAN+rVV10", "program": "dft", "energy_above_hull_meV_per_atom": 0, "band_gap_eV": 2.48, "band_gap_with_spin_orbit_eV": 2.27, "magnetic_order": "none"}, "run_times": {"this_property": ["HSE06 single point with band energies, 2 runs (7 atoms): 29 s (24 k-points, bands at 1 k-point) and 86 s (60 k-points, bands at 6 k-points) on 16 vCPUs (Intel Xeon).", "HSE06+SOC single point with band energies (7 atoms, 24 k-points, bands at 1 k-point): 2.6 min on 16 vCPUs (Intel Xeon).", "Together these used 73 vCPU-minutes."]}}